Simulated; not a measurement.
{"formula": "TiNiSn", "space_group": "Pnma", "property": "electric field gradients and quadrupole couplings", "method": {"name": "r²SCAN", "program": "our DFT code", "known_error": "In our tests on 74 crystals, 83 quadrupole couplings of various elements lay typically 10% from the measured ones, and within 25% four times in five, though small ones can be far off."}, "notes": ["The gradients are for atoms at rest. Vzz is the tensor's principal value of largest size. A coupling is the size of eQVzz/h, for the isotope's tabulated quadrupole moment Q (Stone, IAEA, INDC(NDS)-0833, 2021).", "Spin–orbit coupling is left out, which can move the gradients at and beside Sn. In our tests it moved some heavy elements' by next to nothing, and Bi's in Bi₂Se₃ by over half.", "The gradient at Ni is less sure than the known error says. In our repeats of gradients over 0.3 × 10²¹ V/m² that passed our other checks, our DFT code's and VASP's sizes differed by over a quarter at 17 of 48 sites of Ni and 12 of 44 of Ir, against 4% of all others."], "caution": "Some of these results are doubtful; see the notes after them.", "structure": {"cell": {"a": 6.494, "b": 4.169, "c": 7.313}, "sites": [["Ti", "4c", 0.0045, 0.25, 0.2338], ["Ni", "4c", 0.1325, 0.25, 0.572], ["Sn", "4c", 0.2399, 0.25, 0.9085]], "relaxed_in": "r²SCAN", "starting_structure": "a guess, made by putting other elements into a known structure and scaling its cell"}, "values": {"sites": {"Ti": {"Vzz_1e21_V_per_m2": -1.19, "asymmetry": 0.84, "Vzz_axis": "at 38° to its shortest bond (to Ni)", "isotope": "49Ti", "quadrupole_coupling_size_MHz": 7.11, "highest_NQR_line_MHz": 1.41}, "Ni": {"Vzz_1e21_V_per_m2": -1.88, "asymmetry": 0.57, "isotope": "61Ni", "quadrupole_coupling_size_MHz": 7.36, "highest_NQR_line_MHz": 3.87}, "Sn": {"Vzz_1e21_V_per_m2": -3.95, "asymmetry": 0.78}}}, "ground_state": {"method": "r²SCAN", "program": "our DFT code", "energy_above_hull_meV_per_atom": 232, "magnetic_order": "none"}, "notes_on_the_results": {"notes": ["At Ni and Sn, a coarser mesh of k-points may change the gradient by up to a quarter, or by 0.04 × 10²¹ V/m² where it is small.", "Where the asymmetry is near 1, Vzz's sign and axis say little.", "The remaining notes are on the crystal's structure and ground state.", "Started from a learned potential's guess instead, DFT relaxes the crystal into another form, with space group P6_3/mmc and 15.87 Å³ per atom, which is 40 meV per atom lower.", "The crystal lies 232 meV per atom above another structure of this formula, one from the Materials Project in space group F-43m."]}, "run_times": {"this_property": ["Our DFT code, r²SCAN single point with electric field gradients (12 atoms, 924 k-points): 31 s on 16 vCPUs (Intel Xeon).", "Our DFT code, r²SCAN single point with electric field gradients (12 atoms, 450 k-points): 28 s on 4 vCPUs (AMD EPYC).", "Together these used 10 vCPU-minutes."]}}